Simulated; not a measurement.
{"formula": "KAg2ReBr8", "space_group": "P-1", "property": "relaxed structure and formation energy", "method": {"name": "r²SCAN+rVV10", "program": "dft"}, "notes": ["The values with spin–orbit coupling rest on a further run, with no atom moved and the spins started along c. All the others leave it out.", "The hull is built from a list of measured and predicted phases of these elements, in the same method. Most of those were relaxed by a learned potential and then loosely by DFT, which in a few left the potential's cell as it was.", "In our tests the cohesive energies of 22 transition metals missed by 0.4 eV per atom on average, and a compound carries its elements' errors in proportion.", "A label such as Br1 counts that element's sites, in the structure's order.", "The formation energy is relative to bcc K, fcc Ag, hcp Re and solid Br₂.", "Our list of phases has no other structure of this formula, so none was compared.", "Its gap is called direct or indirect in the zone of the magnetic cell, which is twice as large as the crystal's primitive cell and folds its bands.", "Without a U, the gap in r²SCAN+rVV10 of a compound with moments on an open d shell can be several times too narrow.", "The magnetic orders were compared without spin–orbit coupling, which is strong on Re, and can change which is lowest.", "r²SCAN+rVV10 can choose the wrong magnetic order, or give one to a crystal that really has none."], "caution": "Some of these results are doubtful; see the notes after them.", "values": {"formation_energy_eV_per_atom": -0.64, "energy_above_hull_meV_per_atom": 45, "cohesive_energy_eV_per_atom": 2.9, "band_gap_eV": 0.1, "gap_is_direct": false, "least_direct_gap_eV": 0.15, "density_g_per_cm3": 5.24, "volume_Å3_per_atom": 28.53, "magnetic_order": "antiferromagnetic", "kind_of_order_is_decided_in_this_method": true, "net_moment_μB_per_formula_unit": 0.0, "formation_energy_with_spin_orbit_eV_per_atom": -0.632, "band_gap_with_spin_orbit_eV": 0.08, "dimensions_of_bonding": 3, "is_polar": false, "nearest_neighbours_Å": {"Re–Br": 2.49, "Ag–Br": 2.65, "K–Br": 3.22}, "neighbours": {"K": "10 Br at 3.22 to 3.86 Å [2 more Br at 4.41 Å]", "Ag": "6 Br (5 at 2.65 to 2.98 and 1 at 3.36 Å) [1 more Br at 3.81 Å]", "Re": "6 Br (2 at 2.49, 2 at 2.51 and 2 at 2.53 Å) [ReBr₆ octahedron]", "Br1": "1 Re at 2.51 Å, 1 Ag at 2.98 Å (Re–Br–Ag 94°) and 2 K at 3.59 and 3.69 Å", "Br2": "1 Re at 2.49 Å, 1 K at 3.22 Å and 1 Ag at 3.36 Å", "Br3": "1 Re at 2.53 Å and 2 Ag at 2.72 and 2.96 Å", "Br4": "2 Ag at 2.65 and 2.68 Å (95° apart), 1 Br at 3.08 Å and 2 K at 3.54 and 3.86 Å"}, "shortest_distances_of_other_pairs_Å": {"Ag–Ag": 3.92, "Ag–Re": 3.97}, "lowest_mixture_of_other_formulas": [{"formula": "K2ReBr6", "space_group": "C2/m", "share_of_atoms": 0.375, "formation_energy_eV_per_atom": -1.178, "structure_is_from": "OQMD"}, {"formula": "ReBr5", "space_group": "P-1", "share_of_atoms": 0.25, "formation_energy_eV_per_atom": -0.356, "structure_is_from": "OQMD"}, {"formula": "Ag5Br6", "space_group": "C2/m", "share_of_atoms": 0.229, "formation_energy_eV_per_atom": -0.418, "structure_is_from": "Alexandria"}, {"formula": "Ag3Br4", "space_group": "C2/m", "share_of_atoms": 0.146, "formation_energy_eV_per_atom": -0.397, "structure_is_by_analogy": true}], "energy_above_that_mixture_meV_per_atom": 45}, "structure": {"cell": {"a": 6.735, "b": 6.456, "c": 8.197, "alpha": 75.45, "beta": 85.51, "gamma": 83.62}, "sites": [["K", "1a", 0, 0, 0], ["Ag", "2i", 0.4795, 0.5014, 0.7627], ["Re", "1g", 0, 0.5, 0.5], ["Br", "2i", 0.0334, 0.5546, 0.7886], ["Br", "2i", 0.1657, 0.8343, 0.3729], ["Br", "2i", 0.3357, 0.2792, 0.5262], ["Br", "2i", 0.5018, 0.7887, 0.9443]], "relaxed_in": "r²SCAN+rVV10", "before_relaxation": {"source": "a calculated one from the Alexandria database", "space_group": "P-1", "cell": {"a": 6.637, "b": 7.236, "c": 9.175, "alpha": 69.02, "beta": 82.53, "gamma": 80.85}, "sites": [["K", "1a", 0, 0, 0], ["Ag", "2i", 0.4813, 0.5213, 0.8082], ["Re", "1g", 0, 0.5, 0.5], ["Br", "2i", 0.0678, 0.498, 0.7667], ["Br", "2i", 0.1429, 0.8238, 0.3744], ["Br", "2i", 0.348, 0.311, 0.4793], ["Br", "2i", 0.4891, 0.8006, 0.939]]}}, "notes_on_the_results": {"notes": ["DFT reaches this structure both by itself and after a learned potential has taken the relaxation's first steps. No distortion of lower symmetry was looked for, except any that an order of spins or orbitals brings, so the crystal may be unstable against one.", "The crystal's relaxation moved far from the starting structure.", "Through its 6 Br, Ag shares edges with 2 Ag and 2 Re. Through its 6 Br, Re shares edges with 4 Ag. That count leaves out K.", "Against the structure on which the magnetic orders were first compared, the lowest one's relaxation strains the crystal by up to 1.2% and shifts atoms by up to 0.11 Å.", "Spin–orbit coupling changes the gap by at most a third, and on average narrows the direct gaps by under a third of the least one, so the bands are taken not to be inverted by it."], "on_the_method": {"known_error": "On compounds with a large volume per atom in our tests, it missed measured formation enthalpies by 0.06 eV per atom and volumes by 1.7% on average. Its competing phases and elements may have used any of our builds. Put on one zero, their energies agreed within 0.13 meV per atom in nine of ten, but about one magnetic run in fifty ended in another state."}}, "run_times": {"relaxation_and_ground_state": ["The learned potential PET-MAD, first guess at the structure, which DFT may not use (12 atoms): 12 s on 4 vCPUs (AMD EPYC).", "r²SCAN+rVV10 single point, 30 runs: from 6 s (12 atoms, 60 k-points, light settings) to 2.1 min (24 atoms, 160 k-points, spin-polarised) on 16 vCPUs, summing to 14 min.", "r²SCAN+rVV10 relaxation, 7 runs (spin-polarised): from 16 s (12 atoms, 48 k-points, 2 steps) to 3.7 min (24 atoms, 160 k-points, 7 steps) on 16 vCPUs (Intel Xeon), summing to 9.9 min.", "r²SCAN+rVV10 single point with band energies, 4 runs (24 atoms, spin-polarised): from 55 s (24 k-points, bands at 12 k-points) to 3.4 min (160 k-points, bands at 30 k-points) on 16 vCPUs (Intel Xeon), summing to 9.9 min.", "r²SCAN+rVV10+SOC single point with band energies, 2 runs (24 atoms, 24 k-points): 32 s (with a search for the band edges over many further k-points) and 1.8 min (bands at 12 k-points) on 16 vCPUs.", "Together these used 9.6 vCPU-hours."]}}